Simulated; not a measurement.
{"formula": "VMoO5", "space_group": "P4/n", "property": "relaxed structure and ground state", "method": {"name": "vdW-DF-cx", "program": "VASP 6.6.1", "in_general": "The crystal is relaxed with density functional theory in VASP, a plane-wave PAW code, using vdW-DF-cx, a nonlocal van der Waals functional, with spin. DFT starts from a learned potential's guess (PET-MAD or PET-OMat) where that lies near the starting structure, and from the starting structure too where the guess goes far. A few collinear magnetic orders are tried wherever a moment survives, and the relaxation keeps the starting symmetry unless such an order lowers it. All this is at 0 K, for perfectly ordered crystals, without zero-point energy, spin–orbit coupling or a Hubbard U. VASP gives the energies, forces and stresses, and our own optimiser moves the atoms and the cell, with the stress corrected for the finite cutoff.", "caveats": ["This functional's exchange is a GGA's, which makes a magnetic insulator's gap far too narrow, or closes it. In our test rev-vdW-DF2 gave NiCl₂ 1.0 eV, where HSE06 gave 4.2."]}, "notes": ["This functional's exchange is a GGA's, which makes a magnetic insulator's gap far too narrow, or closes it. In our test rev-vdW-DF2 gave NiCl₂ 1.0 eV, where HSE06 gave 4.2."], "caution": "Some of these results are doubtful; see the notes after them.", "values": {"volume_Å3_per_atom": 13.32, "density_g_per_cm3": 4.04, "formation_energy_eV_per_atom": -2.174, "band_gap_eV": 0.52, "least_direct_gap_eV": 0.52, "magnetic_order": "antiferromagnetic", "net_spin_moment_μB_per_formula_unit": 0.0, "largest_atomic_spin_moment_μB": 0.48}, "structure": {"origin_choice": 2, "cell": {"a": 6.578, "c": 4.311}, "sites": [["V", "2c", 0.25, 0.25, 0.3411], ["Mo", "2a", 0.25, 0.75, 0], ["O", "2c", 0.25, 0.25, 0.7134], ["O", "8g", 0.0333, 0.7136, 0.7604]], "relaxed_in": "vdW-DF-cx", "starting_structure": "a measured one from the Crystallography Open Database", "before_relaxation": {"space_group": "P4/n", "origin_choice": 2, "cell": {"a": 6.608, "c": 4.265}, "sites": [["V", "2c", 0.25, 0.25, 0.3395], ["Mo", "2a", 0.25, 0.75, 0], ["O", "2c", 0.25, 0.25, 0.7327], ["O", "8g", 0.0377, 0.7034, 0.7597]]}}, "measured": ["Measured at an unlisted temperature: a = 6.608 Å and c = 4.265 Å (Acta Chemica Scandinavica 20, 722, 1966; COD 1535988). The relaxed volume is 0.2% larger. In the measured cell, the relaxed fractional coordinates put every atom within 0.09 Å of its measured place."], "notes_on_the_results": {"notes": ["Relaxed VMoO₅: space group P4/n, 14 atoms in the primitive cell, 13.32 Å³ per atom, 4.04 g/cm³", "Neighbours: V has 5 O (1 at 1.60 and 4 at 1.93 Å) [VO₅ square pyramid]. Mo has 4 O at 1.78 Å [MoO₄ tetrahedron]. O1 has 1 V at 1.60 Å. O2 has 1 Mo at 1.78 Å and 1 V at 1.93 Å (Mo–O–V 153°). The shortest V–Mo distance is 3.60 Å.", "The strongest bonds, judged by their lengths, form layers, and the shortest contact between those is V–O at 2.71 Å. The longer bonds between the layers would make it count as three-dimensional if all were about 0.1 Å shorter, so calling it layered says little about how firmly the layers hold.", "DFT ends in this structure both from the starting structure and from a learned potential's guess.", "Formation energy: −2.174 eV per atom, from bcc V (space group Im-3m), bcc Mo (space group Im-3m) and O₂ molecules.", "Magnetism: antiferromagnetic, with no net moment. Spins are parallel out to 4.31 Å, and opposed in all of the V–V pairs at 4.85 Å and in all at 5.50 Å. The spins form alternating (100) layers, 3.3 Å apart. The moments within atomic spheres, whose radii are about 0.4 of each atom's shortest bond and so grow with it, are V ±0.48, O1 ±0.06 μB.", "This is the lowest state found from 12 collinear starts. On the structure relaxed from parallel spins, rougher runs with fewer k-points give the states these energies in meV per V, by the share of V–V pairs that are opposed: all at 4.28 Å and none at 4.82 Å, −55; half at 4.28 Å and half at 4.82 Å, −55; this order (none at 4.28 Å and all at 4.82 Å), −54; none at 4.28 Å and half at 4.82 Å, −22; parallel, 0. With each relaxed and with the full k-points, this state lies 61 meV per V below parallel spins. The order that is lowest in the list has no final run to set against this one, so the pattern of the opposed spins is in doubt. The list leaves out further states, from −20 up. In the list, the state at 0 is a metal.", "Band gap (vdW-DF-cx): 0.52 eV, direct, at M. The valence bands are as high at a point near k = (0.5, 0.5, 0.22), to within 0.01 eV. Here k is in the reciprocal axes of the conventional cell."], "on_the_method": {"caveats": ["The order that is lowest in the list has no final run to set against this one, so the pattern of the opposed spins is in doubt."]}}, "run_times": {"this_calculation": ["VASP, vdW-DF-cx single point, 8 runs (14 atoms, light settings): from 45 s (24 k-points, spin-polarised) to 2.2 min (72 k-points, spin-polarised) on 16 vCPUs, summing to 12 min.", "VASP, vdW-DF-cx single point, 7 runs (spin-polarised, light settings): from 2.6 min (28 atoms, 36 k-points) to 13 min (56 atoms, 18 k-points) on 32 vCPUs, summing to 36 min.", "The learned potential PET-OMat, finite-difference Hessian to precondition DFT's relaxation, 7 runs (14 atoms): 10 to 12 s each on 4 vCPUs (AMD EPYC), summing to 75 s.", "VASP, vdW-DF-cx relaxation, 7 runs (14 atoms): from 4.7 min (128 k-points, 3 steps) to 30 min (128 k-points, spin-polarised, 10 steps) on 16 vCPUs, summing to 88 min.", "VASP, vdW-DF-cx single point with band energies (14 atoms, 128 k-points, bands at 114 k-points, spin-polarised): 8.0 min on 16 vCPUs (Intel Xeon).", "Together these used 48 vCPU-hours."]}}